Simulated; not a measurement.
{"material": "amorphous Zr₇₀La₃₀ oxynitride with 20% N", "nominal_atomic_percent": {"La": 11.19, "N": 12.54, "O": 50.17, "Zr": 26.1}, "how_its_cells_were_made": "The learned potential PET-MAD-S 1.6 cooled 6 melts of about 101 atoms (starting temperature 4100 to 4400 K) at 89 to 280 K/ps, with its pressure corrected to DFT's, to 45% of their starting temperature, and then to 300 K in a few ps. VASP, in r²SCAN+rVV10 without spin, then relaxed each glass's atoms and volume at 0 K. Springs kept the hot anions from pairing. So fast a quench leaves more disorder than a real glass has, and the composition may really crystallise or unmix.", "cell": "Number 3 of 6. One cell's values scatter about the glass's.", "atoms_in_the_cell": {"La": 11, "N": 13, "O": 51, "Zr": 27}, "structure": {"method": "A learned potential's quench, last relaxed in r²SCAN+rVV10 by our DFT code.", "cubic_cell_side_angstrom": 11.283, "positions_angstrom": {"La": [[0.22, 8.61, 2.75], [11.0, 2.97, 4.88], [9.96, 0.46, 7.34], [5.83, 8.46, 10.82], [6.82, 8.34, 3.29], [2.31, 2.91, 7.42], [8.27, 2.46, 0.66], [8.93, 10.33, 11.04], [5.32, 5.63, 5.72], [8.59, 3.76, 8.19], [3.56, 3.2, 3.37]], "N": [[1.89, 3.18, 0.94], [6.68, 2.84, 9.57], [4.22, 0.5, 9.85], [5.59, 11.27, 7.5], [4.28, 9.11, 1.35], [10.24, 6.76, 9.73], [2.09, 6.89, 1.04], [2.81, 10.14, 6.44], [0.22, 9.96, 5.6], [8.04, 7.8, 6.32], [5.58, 9.43, 5.37], [8.38, 10.61, 5.9], [10.96, 1.17, 11.26]], "O": [[0.67, 4.51, 6.35], [0.65, 10.94, 3.05], [1.61, 1.93, 3.76], [10.63, 6.77, 1.21], [3.41, 7.2, 6.47], [0.69, 7.1, 6.66], [3.15, 4.67, 5.2], [1.55, 10.4, 8.8], [4.03, 3.76, 10.43], [6.92, 4.75, 0.36], [3.55, 10.78, 3.91], [8.12, 8.16, 0.27], [8.5, 0.61, 9.17], [7.12, 6.17, 4.12], [9.12, 9.51, 3.49], [4.17, 5.08, 1.94], [4.56, 1.7, 1.57], [9.12, 2.43, 6.47], [4.39, 8.67, 8.82], [2.17, 7.77, 3.87], [4.29, 6.33, 10.47], [1.62, 7.54, 9.04], [10.99, 3.65, 8.74], [0.69, 5.14, 3.6], [3.53, 1.63, 5.72], [2.31, 0.36, 0.89], [9.63, 5.76, 7.3], [7.58, 6.05, 9.47], [1.78, 1.92, 9.69], [8.48, 5.81, 2.04], [9.33, 4.45, 4.19], [5.9, 7.0, 1.62], [9.13, 1.66, 4.08], [5.15, 5.48, 8.09], [6.66, 10.83, 10.94], [0.76, 1.38, 6.38], [10.23, 9.07, 7.77], [7.53, 3.28, 2.57], [6.55, 1.33, 4.74], [8.62, 0.36, 1.65], [7.44, 4.48, 6.19], [2.37, 5.11, 8.16], [5.69, 3.97, 4.07], [10.16, 7.22, 4.44], [9.84, 4.24, 0.18], [1.1, 5.2, 10.39], [4.71, 7.26, 4.0], [6.26, 10.71, 2.91], [10.65, 2.94, 2.32], [7.47, 8.95, 8.85], [0.24, 9.41, 0.08]], "Zr": [[3.49, 1.95, 11.12], [3.78, 7.29, 2.15], [5.01, 0.29, 5.49], [8.81, 7.47, 8.37], [1.01, 9.01, 7.3], [3.74, 10.48, 8.35], [4.46, 10.94, 2.06], [8.14, 0.07, 3.62], [6.94, 9.59, 6.91], [9.66, 9.03, 5.48], [5.81, 4.69, 9.91], [1.13, 11.17, 10.63], [0.33, 3.18, 10.66], [6.36, 0.8, 9.35], [3.55, 6.72, 8.56], [8.74, 6.23, 0.02], [0.67, 1.42, 1.99], [7.64, 3.05, 4.66], [2.78, 5.05, 0.32], [10.32, 4.97, 2.35], [1.63, 5.96, 5.19], [8.78, 6.04, 5.4], [0.63, 7.37, 10.92], [3.69, 8.71, 5.12], [1.67, 0.1, 4.99], [6.46, 5.1, 2.37], [0.33, 5.65, 8.28]]}}, "density": {"method": "The volume that VASP's r²SCAN+rVV10 gave after the learned potential's quench.", "known_error": "It was 4% from the measured density (root mean square) in 45 oxide glasses and dense films.", "g_per_cm3": 5.77}, "thermal_conductivity": {"method": "Calculated by the harmonic theory of Allen and Feldman, in r²SCAN+rVV10 without spin, by our plane-wave PAW DFT code. That relaxed the cell's atoms again at its volume, to 0.003 eV/Å, and found its force constants by perturbation theory, at 500 eV and Γ. They were interpolated to 4×4×4 wavevectors, with the long-ranged forces of the Born charges. A mode's diffusivity sums its couplings to the others by the heat flux, and we gave that sum's delta function a Gaussian's standard deviation of 1 meV, which is four spacings of the lower half of the modes. The modes have Bose–Einstein statistics, and the structure is frozen at every temperature. Anharmonicity, the long free paths of sound waves, any electrons' heat and a film's interfaces are left out.", "known_error": "It usually reads low, and it failed its check on films. For about 55 bulk oxide glasses at room temperature, it gave a median 0.8 of the measured value, and 0.65 to 1.1 for eight in ten. About a quarter of those were measured as diffusivities, which we multiplied by our own heat capacities. For 19 oxide and nitride films the median was 0.8 too, but that range was 0.5 to 1.6, and it predicted the changes between one laboratory's films no better than assuming none. In–Zn and In–Ga–Zn oxides read 0.45 to 0.75, and no oxide of Hf or Zr could be checked. Other temperatures are nearly unchecked, and the cold values can be much lower still, as Si₃N₄'s was at 100 K.", "at_300_k_w_per_m_k": 0.899, "along_x_y_and_z_at_300_k_w_per_m_k": [0.872, 0.961, 0.865], "by_temperature_w_per_m_k": {"100 K": 0.445, "150 K": 0.626, "200 K": 0.753, "250 K": 0.839, "300 K": 0.899, "400 K": 0.971, "500 K": 1.01, "600 K": 1.03}}, "dielectric_response": {"method": "Perturbation theory in r²SCAN+rVV10 by our DFT code, on a shifted 2×2×2 mesh, with the ions' part from the harmonic modes at Γ. One soft mode can dominate that part in a cell.", "known_error": "These weren't themselves checked against measurements. In 356 oxide cells both constants were a median 2% above those of a method in VASP, whose static constant erred by about 25% against measured oxides. That one was 1.6 to 1.8 times too high for five of nine films with much La or Zr, and only 0.4 to 0.6 of the four highest measured constants, those of Nb₂O₅, SrTa₂O₆, LaLuO₃ and a bismuth borate.", "electronic_dielectric_constant": 5.24, "static_dielectric_constant": 29.3, "mean_born_charges_e": {"La": 4.31, "N": -3.37, "O": -2.73, "Zr": 5.02}}, "notes_on_the_results": {"remarks": ["1 of the 6 melts showed Bragg peaks at first, and ended amorphous only when cooled again, faster."]}, "run_times": ["r²SCAN+rVV10 relaxation, perturbation theory with a field and Allen–Feldman sums in our DFT code (102 atoms): 665 s on 16 vCPUs (AMD EPYC)."]}